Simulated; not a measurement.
{"formula": "Sr2Cu3O5", "space_group": "Cmmm", "property": "a calculation that gave no result", "of": {"calculation": "a core-hole calculation", "settings": {"element": "O", "functional": "hse06"}}, "method": {"name": "a core-hole calculation in HSE06, for the crystal as relaxed in r²SCAN", "program": "dft"}, "notes": ["The remaining notes are on the crystal's structure and ground state.", "r²SCAN can choose the wrong magnetic order, or give one to a crystal that really has none."], "caution": "The crystal's structure or ground state is in some doubt; see the notes after the results.", "structure": {"cell": {"a": 3.916, "b": 19.346, "c": 3.473}, "sites": [["Sr", "4i", 0, 0.1017, 0], ["Cu", "2c", 0.5, 0, 0.5], ["Cu", "4j", 0, 0.3009, 0.5], ["O", "2d", 0, 0, 0.5], ["O", "4j", 0, 0.203, 0.5], ["O", "4j", 0, 0.3998, 0.5]], "relaxed_in": "r²SCAN", "starting_structure": "a calculated one from the Materials Project"}, "ground_state": {"method": "r²SCAN", "program": "dft", "energy_above_hull_meV_per_atom": 7, "magnetic_order": "antiferromagnetic"}, "notes_on_the_results": {"notes": ["The electrons did not reach self-consistency.", "The remaining notes are on the crystal's structure and ground state.", "Learned potentials relaxed some other structures of this formula and put them higher, and DFT didn't calculate them, so one may still be lower.", "Without a U, the gap in r²SCAN of a compound with moments on an open d shell can be several times too narrow."]}, "run_times": {"this_calculation": ["HSE06 single point (20 atoms, 32 k-points, spin-polarised): 37 s on 16 vCPUs (AMD EPYC).", "PBEsol+U DFPT permittivity and Born charges with their ground state (20 atoms, 120 k-points, further k-points of its own for the field's response, spin-polarised): 2.0 min on 16 vCPUs (AMD EPYC).", "pydefect, image-charge correction: 2 s on 4 vCPUs (AMD EPYC).", "HSE06 ΔSCF core-level binding energy from a ground state and a core-hole run, with its SCF unconverged (80 atoms, 2×2×2 k-mesh, spin-polarised): 63 min on 32 vCPUs (Intel Xeon).", "Together these used 34 vCPU-hours."]}}